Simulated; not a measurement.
{"formula": "MoN", "space_group": "P6_3mc", "property": "relaxed structure and ground state", "method": {"name": "vdW-DF3-opt2", "program": "VASP 6.6.1", "in_general": "The crystal is relaxed with density functional theory in VASP, a plane-wave PAW code, using vdW-DF3-opt2, a nonlocal van der Waals functional, with spin. DFT starts from a learned potential's guess (PET-MAD or PET-OMat) where that lies near the starting structure, and from the starting structure too where the guess goes far. A few collinear magnetic orders are tried wherever a moment survives, and the relaxation keeps the starting symmetry unless such an order lowers it. All this is at 0 K, for perfectly ordered crystals, without zero-point energy, spin–orbit coupling or a Hubbard U. VASP gives the energies, forces and stresses, and our own optimiser moves the atoms and the cell, with the stress corrected for the finite cutoff."}, "structure": {"cell": {"a": 5.716, "c": 5.648}, "sites": [["Mo", "2a", 0, 0, 0], ["Mo", "6c", 0.4893, 0.5107, 0.0061], ["N", "2b", "1/3", "2/3", 0.7349], ["N", "6c", 0.1666, 0.8334, 0.2615]], "relaxed_in": "vdW-DF3-opt2", "starting_structure": "a measured one from the Crystallography Open Database", "before_relaxation": {"space_group": "P6_3mc", "cell": {"a": 5.737, "c": 5.619}, "sites": [["Mo", "2a", 0, 0, 0], ["Mo", "6c", 0.4885, 0.5115, 0], ["N", "2b", "1/3", "2/3", 0.73], ["N", "6c", 0.1676, 0.8324, 0.2575]]}}, "values": {"volume_Å3_per_atom": 9.99, "density_g_per_cm3": 9.14, "formation_energy_eV_per_atom": -0.628, "band_gap_eV": 0.0, "magnetic_order": "none"}, "measured": ["Measured at an unlisted temperature: a = 5.737 Å and c = 5.619 Å (Bull et al., Journal of Solid State Chemistry 177, 1488, 2004; COD 1532798). The relaxed volume is 0.2% smaller. In the measured cell, the relaxed fractional coordinates put every atom within 0.03 Å of its measured place."], "notes_on_the_results": {"notes": ["Relaxed MoN: space group P6_3mc, 16 atoms in the primitive cell, 9.99 Å³ per atom, 9.14 g/cm³", "Neighbours: Mo1 has 6 N (3 at 2.13 and 3 at 2.21 Å) and 8 Mo (2 at 2.82 and 6 at 2.86 Å) [MoN₆ octahedron, angles 80 to 98°]. Mo2 has 6 N at 2.15 to 2.20 Å and 8 Mo at 2.67 to 3.04 Å [MoN₆ octahedron, angles 81 to 104°]. N1 has 6 Mo (3 at 2.17 and 3 at 2.18 Å). N2 has 6 Mo at 2.13 to 2.21 Å.", "Formation energy: −0.628 eV per atom, from bcc Mo (space group Im-3m) and N₂ molecules.", "Magnetism: no moments. No lower state came from starting with parallel spins.", "Band gap (vdW-DF3-opt2): none, so it is a metal. The density of states at the Fermi level, averaged over about 0.1 eV, is 0.38 per eV per atom."]}, "run_times": {"this_calculation": ["VASP, vdW-DF3-opt2 single point, 3 runs (16 atoms, light settings): from 55 s (6×6×6 k-mesh) to 1.7 min (6×6×6 k-mesh, spin-polarised) on 32 vCPUs, summing to 3.8 min.", "The learned potential PET-OMat, finite-difference Hessian to precondition DFT's relaxation, 2 runs (16 atoms): 9 to 10 s each on 4 vCPUs (Intel Xeon).", "VASP, vdW-DF3-opt2 relaxation, 2 runs (16 atoms): 4.6 min (7×7×7 k-mesh, 4 steps) and 6.6 min (150 k-points, 6 steps) on 32 vCPUs.", "VASP, vdW-DF3-opt2 single point with band energies (16 atoms, 7×7×7 k-mesh, bands at 84 k-points): 2.8 min on 32 vCPUs (AMD EPYC).", "Together these used 9.5 vCPU-hours."]}}